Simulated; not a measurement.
{"formula": "V3CP", "space_group": "Cmcm", "property": "surface energy and work function", "of": {"face": "(1 0 0)", "termination": "V3CP, with V3CP at 1.55 Å beneath it as cut"}, "method": {"name": "r²SCAN on a slab", "program": "dft", "known_error": "In our r²SCAN tests, work functions were 0.2 eV too low on average and up to 0.7 (37 faces of 16 crystals), and five elements' mean surface energies within 21% of measurement; compounds' are untested."}, "notes": ["The surface stress is rough: in our test on one face of a metal, it went from 0.8 to 1.9 N/m with the mesh and the thickness.", "The cut breaks 44.5 V–V (2.82 to 3.11 Å), 16.7 V–P (2.34 to 2.42 Å) and 11.1 V–C (2.07 Å) bonds per nm², for the two new faces together.", "The slab is bare and stoichiometric. A learned potential (PET-OMat) chose its cut and starting positions, from which r²SCAN relaxed it. A reconstruction may have been missed, and no other thickness was tried."], "structure": {"cell": {"a": 3.108, "b": 9.623, "c": 7.479}, "sites": [["V", "4c", 0, 0.0641, 0.25], ["V", "8f", 0, 0.3648, 0.0551], ["C", "4a", 0, 0, 0], ["P", "4c", 0, 0.746, 0.25]], "relaxed_in": "r²SCAN", "starting_structure": "a calculated one from the Materials Project", "slab": {"atoms": 70, "thickness_A": 10.9, "surface_cell": {"a": 7.48, "b": 9.62, "gamma": 90.0}}}, "values": {"surface_energy_J_per_m2": 2.92, "work_function_eV": 4.0, "tensile_surface_stress_averaged_over_directions_N_per_m": 0.5, "outer_atoms_move_out_from_slab_middle_A": {"V": -0.18, "C": -0.07, "P": 0.21}}, "ground_state": {"method": "r²SCAN", "program": "dft", "energy_above_hull_meV_per_atom": 11, "magnetic_order": "none"}, "run_times": {"this_property": ["The learned potential PET-OMat, first guess at the structure, which DFT may not use (10 atoms): 9 s on 4 vCPUs (AMD EPYC).", "The learned potential PET-OMat, screening and relaxations of candidate slabs, 3 runs (at most 112 atoms): from 27 s (1 face) to 6.0 min (13 faces) on 16 vCPUs, summing to 7.2 min.", "r²SCAN relaxation in a fixed cell, 3 runs (cell with vacuum): from 32 s (50 atoms, 30 k-points, 6 steps) to 54 s (70 atoms, 20 k-points, 6 steps) on 16 vCPUs, summing to 2.3 min.", "r²SCAN single point, 2 runs: 97 s (10 atoms, 2,160 k-points) and 5.0 min (50 atoms, 72 k-points, cell with vacuum) on 4 vCPUs (Intel Xeon).", "r²SCAN single point, 4 runs: from 19 s (10 atoms, 1,782 k-points) to 80 s (70 atoms, 48 k-points, cell with vacuum) on 16 vCPUs (Intel Xeon), summing to 3.6 min.", "Together these used 4.0 vCPU-hours.", "These runs were for 3 cuts of its faces together."]}}